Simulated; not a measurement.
{"formula": "MnTi(PO4)2", "space_group": "P2_1/m", "property": "magnetic ground state among collinear orders", "method": {"name": "r²SCAN+U (U = 1.7 eV on Mn and 1.4 eV on Ti)", "program": "dft", "known_error": "On oxides and halides with a U in our tests, it told rightly whether a magnet has a net moment or is an antiferromagnet in 158 of 184, missed measured ordered moments by 0.3 μB on average, and gave an order to 10 of 11 that really have none. Its competing phases and elements may have used any of our builds. Put on one zero, their energies agreed within 0.13 meV per atom in nine of ten, but about one magnetic run in fifty ended in another state."}, "notes": ["The moments are spins alone, and a site's is that within a sphere whose radius is about 0.4 of its atom's shortest bond.", "In our tests on oxides of divalent Mn or Ni, the gap in r²SCAN with a U was mostly too narrow, by up to 1.8 eV."], "caution": "Some of these results are doubtful; see the notes after them.", "structure": {"cell": {"a": 4.931, "b": 5.931, "c": 9.993, "beta": 90.42}, "sites": [["Mn", "2e", 0.0437, 0.25, 0.2731], ["Ti", "2e", 0.4571, 0.25, 0.7786], ["P", "2e", 0.5683, 0.25, 0.0918], ["P", "2e", 0.8761, 0.25, 0.6027], ["O", "2e", 0.1739, 0.25, 0.6489], ["O", "2e", 0.2664, 0.25, 0.1024], ["O", "2e", 0.6524, 0.25, 0.9428], ["O", "2e", 0.8527, 0.25, 0.4542], ["O", "4f", 0.2797, 0.5537, 0.3266], ["O", "4f", 0.2952, 0.5441, 0.8364]], "relaxed_in": "r²SCAN+U (U = 1.7 eV on Mn and 1.4 eV on Ti)", "starting_structure": "a calculated one from the Materials Project"}, "values": {"magnetic_order": "antiferromagnetic", "kind_of_order_is_decided_in_this_method": true, "net_moment_μB_per_formula_unit": 0.0, "site_moments_μB": {"Mn": [4.13, -4.13]}, "list_of_orders": [{"order": "the ground state's order (spins opposed in all of the Mn–Mn pairs at 4.93 Å, half at 5.44 Å and half at 6.22 Å)", "energy_meV_per_magnetic_atom": -2.1}, {"order": "spins opposed in none of the Mn–Mn pairs at 4.93 Å, half at 5.44 Å and half at 6.22 Å", "energy_meV_per_magnetic_atom": -2.0}, {"order": "spins opposed in none of the Mn–Mn pairs at 4.93 Å, all at 5.44 Å and none at 6.22 Å", "energy_meV_per_magnetic_atom": -0.1}, {"order": "spins opposed in all of the Mn–Mn pairs at 4.93 Å, all at 5.44 Å and none at 6.22 Å", "energy_meV_per_magnetic_atom": 0.0}, {"order": "parallel spins", "energy_meV_per_magnetic_atom": 0}]}, "ground_state": {"method": "r²SCAN+U", "program": "dft", "energy_above_hull_meV_per_atom": 29}, "notes_on_the_results": {"notes": ["By their coarse meshes of k-points, the list's energies can be several meV off.", "Another structure of this formula, one from the Materials Project in space group R3, lies 15 meV per atom below the crystal.", "Spins are opposed in all of the Mn–Mn pairs at 4.93 Å and in half at 5.44 Å. The spins form (110) layers 1.6 to 2.2 Å apart, two up and two down.", "This is the lowest state found from ten collinear starts. The list's distances and energies, per Mn, are from rougher runs with fewer k-points, on the structure relaxed from parallel spins. With the full k-points, and relaxed only where that promised a gain, this state lies 2.1 meV per Mn below parallel spins. Relaxing this order promised next to no gain, so its structure is the one to which the parallel start relaxed. The list leaves out further states, from 0.0 up."]}}